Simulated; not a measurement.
{"formula": "RbYZnCl6", "space_group": "P-31c", "property": "spin–orbit splittings at the band edges", "method": {"name": "r²SCAN with spin–orbit coupling", "program": "dft", "known_error": "In our tests on 11 semiconductors with no atom heavier than tellurium, r²SCAN's split-off energies were typically 5% under the measured ones (in Carrier and Wei, arXiv:cond-mat/0403409), while its gaps are usually too narrow, and its spin splittings have had only one test against measurement (Sakano et al., arXiv:1205.3005)."}, "notes": ["The bands, and so the gap, were made self-consistent with spin–orbit coupling, with no atom moved.", "The crystal has an inversion, which with time reversal keeps every level twofold, so no band's spins are split.", "The remaining notes are on the crystal's structure and ground state.", "The gap of a halide in r²SCAN+rVV10 is typically 25 to 35% too narrow, by our tests."], "structure": {"cell": {"a": 6.628, "c": 14.233}, "sites": [["Rb", "2b", 0, 0, 0], ["Y", "2c", "1/3", "2/3", 0.25], ["Zn", "2d", "2/3", "1/3", 0.25], ["Cl", "12i", 0.0194, 0.3801, 0.6477]], "relaxed_in": "r²SCAN+rVV10", "starting_structure": "a calculated one from the Alexandria database"}, "values": {"r²SCAN_gap_without_the_coupling_eV": 5.04, "r²SCAN_gap_with_the_coupling_eV": 5.02, "valence_top_at": "Γ", "conduction_bottom_at": "Γ", "valence_spin_splitting_meV": 0, "valence_spin_splitting_coefficient_α_eV_Å": 0, "conduction_spin_splitting_meV": 0, "conduction_spin_splitting_coefficient_α_eV_Å": 0}, "ground_state": {"method": "r²SCAN+rVV10", "program": "dft", "energy_above_hull_meV_per_atom": 45, "magnetic_order": "none"}, "notes_on_the_results": {"notes": ["Without the coupling, neither edge is a threefold level that lies clear of the other bands, so no split-off energy is given."]}, "run_times": {"this_property": ["r²SCAN single point, 2 runs (18 atoms): 10 s (32 k-points) and 22 s (75 k-points) on 4 vCPUs.", "r²SCAN single point with band energies (18 atoms, 32 k-points, bands at 38 k-points): 18 s on 16 vCPUs (Intel Xeon).", "r²SCAN single point with band energies (18 atoms, 32 k-points, bands at 3 k-points): 10 s on 4 vCPUs (Intel Xeon).", "r²SCAN+SOC single point with band energies (18 atoms, 32 k-points, with a search for the band edges over many further k-points): 15 s on 16 vCPUs (Intel Xeon).", "Together these used 12 vCPU-minutes."]}}